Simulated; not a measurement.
{"formula": "Sc9In3O2", "space_group": "P-3m1", "property": "Bader charges", "method": {"name": "r²SCAN, with Bader's analysis of the density", "program": "our DFT code", "known_error": "In our tests on over 100 crystals, our DFT code's and VASP's mean charges of an element differed by 0.01 e in the median, and by about 0.3 e at most, in perchlorates, where our DFT code's match a calculation with all the electrons."}, "notes": ["Sites are numbered by element in the order of the structure's list, and are given only where an element's atoms differ by 0.05 e or more.", "A Bader charge is not an oxidation state: in a salt it's usually smaller, and in an alloy it also counts how the atoms share the space.", "Our own script averages the atoms' charges, and gives any maximum of the density on a bond between two like atoms of a non-metal or metalloid to those atoms.", "Electrons between the atoms, as in an electride, count as an atom's unless the density has a maximum there.", "The remaining notes are on the crystal's structure and ground state.", "r²SCAN can give a metal moments that are too large, or that the real one lacks, and can choose the wrong order."], "values": {"mean_charges_e": {"Sc": 1.2, "In": -2.41, "O": -1.61}, "charges_of_unlike_sites_e": {"Sc1": 1.37, "Sc2": 1.12}, "mean_basin_volumes_Å3": {"Sc": 13.8, "In": 38.6, "O": 12.6}, "electrons_outside_the_atoms_per_formula_unit": 0.4}, "structure": {"cell": {"a": 6.321, "c": 7.745}, "sites": [["Sc", "3e", 0.5, 0, 0], ["Sc", "6i", 0.1665, 0.8335, 0.3329], ["In", "1a", 0, 0, 0], ["In", "2d", "1/3", "2/3", 0.6663], ["O", "2d", "1/3", "2/3", 0.1608]], "relaxed_in": "r²SCAN", "starting_structure": "a calculated one from the Alexandria database"}, "ground_state": {"method": "r²SCAN", "program": "our DFT code", "energy_above_hull_meV_per_atom": 9, "magnetic_order": "ferromagnetic"}, "notes_on_the_results": {"notes": ["The density has maxima away from the nuclei, whose 0.40 electrons per formula unit belong to no atom."]}, "run_times": {"this_property": ["Our DFT code, r²SCAN single point with Bader charges (14 atoms, 486 k-points, spin-polarised): 32 s on 16 vCPUs (AMD EPYC)."]}}